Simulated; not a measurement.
{"formula": "CdTe", "space_group": "F-43m", "property": "a dopant's or impurity's charge states, levels and formation energy", "of": {"defect": "H on Te's site"}, "series": ["Guests on Te's site in CdTe (F-43m)", "H on Te's site in different crystals"], "results": {"r²SCAN+rVV10": {"method": {"name": "r²SCAN+rVV10 supercell at one k-point, searched from several starting structures in PBEsol, corrected for its size, and set against HSE06's band edges, with the energies of the states that are stable or nearly so from a larger supercell of 128 atoms at four k-points", "program": "VASP 6.6.1 for the supercells and the alignment of the band edges, and our DFT code for the host's permittivities, gap in HSE06 and competing phases, with our own scripts for the search, the relaxations and the size correction", "known_error": "As it's run here, 16 levels of single donors were 0.12 eV from measured ones on average, or 39% of their mean depth. It gave no value for 4 more, which may be the harder ones. The tests of the method as it's run here weren't blind: the calculation, and our rules for which values count, were refined after results on those cases had been seen, though nothing was fitted to them. With earlier builds and no larger supercell, a blind test missed our pass mark on 20 donors, whose depths were 0.15 eV from measured ones on average (75% of the mean depth). Formation energies were checked only for 8 interstitial 3d metals in Si, and were 0.43 eV (16%) from measured ones on average, and mostly too low.", "formation_energies": "They are VASP's, all shifted by under 0.01 eV, which is our DFT code's difference from it on single points at a charge of +1, each with its own elements. That is because VASP's PAW files here are lighter."}, "values": {"host_band_gap_in_HSE06_eV": 1.57, "stable_charges": [1, -1], "transition_levels": [{"charges": "+1/-1", "above_valence_band_eV": 1.21, "below_conduction_band_eV": 0.36}], "formation_energy_with_fermi_level_at_valence_band_top_eV": {"+1": 1.4, "-1": 3.83, "-2": 5.92, "-3": 7.86}, "formation_energy_with_fermi_level_in_mid_gap_eV": 2.19, "growth_for_these_energies": {"favours_the_defect": "most", "chemical_potentials_from_elements_at_0_K_eV": {"H": -0.71, "Te": -1.03}, "in_equilibrium_with": ["elemental Cd", "H₂ gas at 1000 K and 1 bar"]}}, "bader_charges": {"method": "Bader's partition of r²SCAN+rVV10's density in our DFT code, on VASP's structures and spins, in units of e. They are usually much smaller than formal charges.", "by_the_cell's_charge": {"+1": {"guest": -0.4, "atom_that_it_replaces": -0.61, "nearest_neighbours": [{"element": "Cd", "count": 2, "mean_charge": 0.69, "in_the_perfect_crystal": 0.61}]}, "−1": {"guest": -0.4, "atom_that_it_replaces": -0.61, "nearest_neighbours": [{"element": "Cd", "count": 2, "mean_charge": 0.66, "in_the_perfect_crystal": 0.61}]}}}, "second_code": {"method": "Our DFT code repeated the stable states in r²SCAN+rVV10 as single points on VASP's structures and spins, with its own PAW files and its own energies of the elements. It then searched each for a lower electronic state, with the spin free and the atoms held. The structures, the band edges, any change in a larger supercell and any hydrogen-like estimate are taken from the first calculation, so those aren't checked.", "levels_above_valence_band": {"(+1/−1)": {"VASP_eV": 1.21, "dft_eV": 1.25, "difference_as_percent_of_the_gap": 2.2}}, "formation_energy_from_the_elements_in_mid_gap": {"VASP_eV": 2.51, "dft_eV": 2.51, "difference_as_percent": 0.1}, "search_by_charge": {"+1": "It found no state more than 0.05 eV lower.", "−1": "It found no state more than 0.05 eV lower."}}, "g0w0": {"method": "Our DFT code ran G₀W₀ from r²SCAN, without spin–orbit coupling, on the host's own cell, with a k-mesh of 4×4×4, and on the defect's closed shells, with the supercell's 54 sites and one k-point. A closed shell's quasiparticle gives the level with the atoms held, and our own code corrects that for the cell's size, taking its charge as a point. VASP's energy of the relaxation that follows is added where an electron leaves, and subtracted where one arrives. A level that takes several electrons at once is the mean of its steps. These levels weren't converged in the cell's size or checked against measurements, and a d or f level can depend strongly on the functional from which G₀W₀ starts.", "host's_gap_eV": 1.75, "levels": {"(+1/−1)": {"r²SCAN+rVV10's_level_as_percent_of_HSE06's_gap": 77, "G₀W₀'s_level_above_its_valence_band_eV": 1.38, "as_percent_of_its_gap": 79, "steps": [{"from_charge": 1, "to_charge": 0, "G₀W₀'s_level_with_the_atoms_held_eV": 2.27, "r²SCAN+rVV10's_relaxation_energy_eV": 0.42, "change_in_a_larger_supercell_eV": 0.06}, {"from_charge": -1, "to_charge": 0, "G₀W₀'s_level_with_the_atoms_held_eV": 0.55, "r²SCAN+rVV10's_relaxation_energy_eV": 0.43, "doubt": "Relaxed from its copy nearest the initial structure, the final state lies 0.18 eV higher in this supercell, so the relaxation energy is unsure by at least that difference.", "change_in_a_larger_supercell_eV": -0.13}]}}}}, "HSE06": {"method": {"name": "HSE06 supercell at one k-point, with the atoms relaxed from where r²SCAN+rVV10 left them after a search in PBEsol, and corrected for its size, with r²SCAN+rVV10's changes of energy in a larger supercell of 128 atoms at four k-points", "program": "Our DFT code, after the semilocal runs in VASP 6.6.1, with our own scripts for the search, the relaxations and the size correction", "known_error": "As it's run here, 19 levels of single donors were 0.10 eV from measured ones on average, or 32% of their mean depth. It gave no value for 1 more, which may be the harder ones. The tests of the method as it's run here weren't blind: the calculation, and our rules for which values count, were refined after results on those cases had been seen, though nothing was fitted to them. With an earlier build of VASP, no larger supercell and the atoms held, a blind test missed our pass mark on 20 donors, whose depths were 0.13 eV from measured ones on average (59% of the mean depth)."}, "values": {"host_band_gap_eV": 1.57, "stable_charges": [1, -1], "transition_levels": [{"charges": "+1/-1", "above_valence_band_eV": 1.38, "below_conduction_band_eV": 0.19}]}}, "DD-RSH-CAM": {"method": {"name": "DD-RSH-CAM supercell at one k-point, with the atoms relaxed from where r²SCAN+rVV10 left them after a search in PBEsol, and corrected for its size, with r²SCAN+rVV10's changes of energy in a larger supercell of 128 atoms at four k-points", "program": "Our DFT code, after the semilocal runs in VASP 6.6.1, with our own scripts for the search, the relaxations and the size correction", "known_error": "As it's run here, 20 levels of single donors were 0.15 eV from measured ones on average, or 50% of their mean depth, and mostly too deep. The tests of the method as it's run here weren't blind: the calculation, and our rules for which values count, were refined after results on those cases had been seen, though nothing was fitted to them. With an earlier build of VASP, no larger supercell and the atoms held, a blind test missed our pass mark on 17 donors, whose depths were 0.19 eV from measured ones on average (79% of the mean depth)."}, "values": {"host_band_gap_eV": 1.96, "stable_charges": [1, -1], "transition_levels": [{"charges": "+1/-1", "above_valence_band_eV": 1.54, "below_conduction_band_eV": 0.42}]}}}, "agreement": "The functionals r²SCAN+rVV10, HSE06 and DD-RSH-CAM agree that this defect can turn positive (a donor level) or negative (an acceptor level), and that it is stable at a charge of +1 and −1. A level counts here however deep it is, and needn't dope the crystal. The one level that can be compared is (+1/−1): r²SCAN+rVV10, HSE06 and DD-RSH-CAM put it 77%, 88% and 79% of the way up their gaps, and differ by 11% of the gap. These results aren't independent: the hybrids start from r²SCAN+rVV10's structures and spins, or from each other's, and try no other charge, and r²SCAN+rVV10 takes HSE06's band edges.", "formation_energy_from_the_elements_in_mid_gap": {"about": "The guest comes from its element at 0 K, and any atom that it replaces returns to its own, so no compound limits their chemical potentials. The Fermi level is in the middle of HSE06's gap, and each method has its own lowest charge there. The elements have r²SCAN's structures and magnetic orders in each method, but for weak moments and moves worth under 0.05 eV, and any change that r²SCAN found in a larger supercell is added in each. Unless it's noted otherwise, the r²SCAN and rev-vdW-DF2 values are VASP's, shifted by our DFT code's difference from it on single points in r²SCAN. The HSE06 value comes from the same code and supercells as its levels, with no dispersion forces. The rev-vdW-DF2 value comes from single points in VASP on r²SCAN's structures and spins, at each charge within 0.5 eV of the lowest in r²SCAN. HSE06's and rev-vdW-DF2's formation energies haven't been checked against measurements.", "r²SCAN+rVV10": {"program": "VASP, shifted towards our DFT code", "charge": 1, "energy_eV": 2.51}, "HSE06": {"program": "our DFT code", "charge": 1, "energy_eV": 2.35, "by_charge_with_fermi_level_at_valence_band_top_eV": {"+1": 1.56, "−1": 4.32}}, "rev-vdW-DF2": {"program": "VASP, shifted towards our DFT code", "charge": 1, "energy_eV": 2.19}, "agreement": {"on_the_sign": "they agree", "spread_eV": 0.32, "spread_as_percent_of_the_mean_size": 14}}, "explaining_quantities": {"about": "These are for the first supercell, and the charges that came out stable, except those whose energy is only an estimate. Each functional relaxes from the last one's structure, and stops once it's predicted to gain under 8 meV more (16 in r²SCAN, after its first step), so distances may be a few hundredths of an Å off its own minimum, or still the last one's. One k-point can split bonds that should be equal, by as much as 6% for a soft centre in a narrow gap, and so a splitting of that size doesn't show a real distortion. A guest's move off its site may be false too. Orbitals are Kohn–Sham ones at the supercell's one k-point, which misses the band edges, and count from that functional's own valence-band top with no correction for the cell's charge, so they aren't transition levels. The nearest atoms needn't all be bonded.", "host_band_edges_on_r²SCAN+rVV10's_structure_with_the_mean_potentials_aligned": {"r²SCAN+rVV10": {"valence_band_top_eV": 0.0, "conduction_band_bottom_eV": 1.17}, "HSE06": {"valence_band_top_eV": -0.25, "conduction_band_bottom_eV": 1.32}}, "host_static_permittivity_in_r²SCAN_principal_values": [10.4, 10.4, 10.4], "r²SCAN+rVV10": {"moments_and_shares": "within VASP's atomic spheres", "nearest_atoms_of_the_replaced_atom_Å": {"Cd": [2.81, 2.82, 2.83, 2.83]}, "by_charge": {"+1": {"nearest_atoms_Å": {"Cd": [1.92, 1.94], "Te": [3.9, 3.9]}, "guest_off_its_site_Å": 1.05, "largest_move_of_a_host_atom_Å": 0.71, "the_cell's_moment_μB": 0, "highest_filled_orbital": {"eV": -0.13, "percent_on_the_guest": 0}, "lowest_empty_orbital": {"eV": 1.79, "percent_on_the_guest": 1}}, "-1": {"nearest_atoms_Å": {"Cd": [1.87, 1.89, 3.41, 3.42]}, "guest_off_its_site_Å": 1.47, "largest_move_of_a_host_atom_Å": 1.09, "the_cell's_moment_μB": 0, "highest_filled_orbital": {"eV": 0.2, "percent_on_the_guest": 3}, "lowest_empty_orbital": {"eV": 1.86, "percent_on_the_guest": 1}}}}, "HSE06": {"moments_and_shares": "Hirshfeld's and Voronoi's, in our DFT code", "nearest_atoms_of_the_replaced_atom_Å": {"Cd": [2.81, 2.82, 2.83, 2.83]}, "by_charge": {"+1": {"nearest_atoms_Å": {"Cd": [1.97, 1.98], "Te": [3.92, 3.93]}, "guest_off_its_site_Å": 1.01, "largest_move_of_a_host_atom_Å": 0.7, "the_cell's_moment_μB": 0, "highest_filled_orbital": {"eV": -0.16, "percent_on_the_guest": 0}, "lowest_empty_orbital": {"eV": 2.31, "percent_on_the_guest": 7}}, "-1": {"nearest_atoms_Å": {"Cd": [1.89, 1.94, 3.44, 3.45]}, "guest_off_its_site_Å": 1.48, "largest_move_of_a_host_atom_Å": 1.08, "the_cell's_moment_μB": 0, "highest_filled_orbital": {"eV": 0.33, "percent_on_the_guest": 5}, "lowest_empty_orbital": {"eV": 2.37, "percent_on_the_guest": 6}}}}, "DD-RSH-CAM": {"moments_and_shares": "Hirshfeld's and Voronoi's, in our DFT code", "nearest_atoms_of_the_replaced_atom_Å": {"Cd": [2.81, 2.82, 2.83, 2.83]}, "by_charge": {"+1": {"nearest_atoms_Å": {"Cd": [1.97, 1.98], "Te": [3.92, 3.93]}, "guest_off_its_site_Å": 0.98, "largest_move_of_a_host_atom_Å": 0.68, "the_cell's_moment_μB": 0, "highest_filled_orbital": {"eV": -0.17, "percent_on_the_guest": 0}, "lowest_empty_orbital": {"eV": 2.67, "percent_on_the_guest": 8}}, "-1": {"nearest_atoms_Å": {"Cd": [1.89, 1.94, 3.42, 3.42]}, "guest_off_its_site_Å": 1.47, "largest_move_of_a_host_atom_Å": 1.05, "the_cell's_moment_μB": 0, "highest_filled_orbital": {"eV": 0.41, "percent_on_the_guest": 6}, "lowest_empty_orbital": {"eV": 2.73, "percent_on_the_guest": 6}}}}}, "structure": {"host": {"relaxed_in": "r²SCAN+rVV10", "relaxed_by": "our DFT code", "cell": {"a": 6.517}, "sites": [["Cd", "4a", 0, 0, 0], ["Te", "4c", 0.25, 0.25, 0.25]], "starting_structure": "a measured one from the Crystallography Open Database"}, "defect_in_r²SCAN+rVV10": {"supercell_vectors_Å": [[9.775, 0.0, -9.775], [0.0, 9.775, -9.775], [9.775, 9.775, 0.0]], "the_16_nearest_atoms_from_the_guest_by_charge_Å": {"+1": [["Cd", 1.27, 1.29, -0.64], ["Cd", -1.31, -1.28, -0.63], ["Te", 0.04, -3.2, -2.22], ["Te", 3.19, -0.04, -2.24], ["Te", -0.07, 3.21, -2.21], ["Te", -3.23, 0.07, -2.2], ["Cd", 2.0, -1.98, 3.12], ["Cd", -2.03, 2.05, 3.09], ["Te", 3.05, 3.09, 0.86], ["Te", -3.11, -3.08, 0.89], ["Cd", 1.67, -1.67, -3.96], ["Cd", -1.71, 1.71, -3.94], ["Te", 3.22, -3.24, 0.98], ["Te", -3.31, 3.29, 0.99], ["Cd", 4.91, -1.58, -0.62], ["Cd", 1.58, -4.91, -0.6]], "-1": [["Cd", 0.42, -1.35, 1.23], ["Cd", 0.28, 1.25, -1.39], ["Cd", -3.13, -0.8, -1.06], ["Cd", -3.1, 1.13, 0.91], ["Te", 1.9, 0.04, 3.17], ["Te", 1.84, 3.24, -0.11], ["Te", 1.82, -3.32, -0.22], ["Te", 1.78, -0.09, -3.41], ["Cd", 3.53, 1.7, 1.54], ["Cd", 3.51, -1.71, -1.84], ["Te", -1.28, -3.09, 2.95], ["Te", -1.69, 3.02, 2.85], ["Te", -1.27, 3.07, -3.21], ["Te", -1.7, -3.1, -3.27], ["Cd", 0.06, 1.69, 4.6], ["Cd", 0.06, 4.78, 1.51]]}}}, "notes": {"on all the methods": ["Charges from +1 to −3 were calculated, in a supercell of 54 atoms whose images lie 13.8 Å apart. There, at one mean-value k-point, away from Γ, VASP relaxed 69 defect structures with PBEsol, and then, with r²SCAN+rVV10, the best at each charge that the defect held. A relaxation stops, often at its first step in the second functional, once it is predicted to gain under 4 meV more in the first or 8 meV in the second (16 after its first step), and that gain is counted. One that runs out of steps may have up to 50 meV left. The size correction (after Kumagai and Oba) uses a static permittivity of 10.4. Of the structures in PBEsol, 36 began from random distortions, at charges of +1, 0 and −1, and one of these came to no usable end. Where PBEsol left other forms near the best there, the lowest few were relaxed in r²SCAN+rVV10 too. Last, 13 in PBEsol began from the best structure of a nearby charge. That stage found no clearly lower state that is counted.", "Only the nearest neighbours are listed, so longer bonds may be left out.", "Every value leaves out spin–orbit coupling, which in r²SCAN+rVV10 narrows the host's gap by 0.26 eV (22%).", "The host was relaxed with its symmetry kept. On a coarser k-mesh that both codes took, VASP's gap with the supercell's PAW files differs from our DFT code's in HSE06 by −0.092 eV (−5.8%), and in DD-RSH-CAM by −0.060 eV (−3.1%). The conduction-band bottom is set by our DFT code's gap, so depths below it from VASP's cells would change by as much against VASP's own.", "DD-RSH-CAM's share of exact exchange comes from the electronic permittivity in r²SCAN, and wasn't made self-consistent. Fitted to the screening in the random-phase approximation on r²SCAN's bands, its inverse range is 1.14 Å⁻¹.", "The search can still miss a lower structure. In 91 settled defects of a random sample, twelve further random starting structures at each charge that they held lowered the least energy at some Fermi level by over 0.1 eV in 11, in r²SCAN's first supercell. The median of those falls was 0.4 eV (17% of the gap), and the largest 1.9 eV. Counting unstable charges too, 27 of 424 states fell by over 0.1 eV. This record's values include no such further random structures.", "To scale any error here, 0.1 eV is 6.3% of this crystal's gap in HSE06. The tests and other runs of ours that the methods' notes cite mostly used earlier builds of the programs."], "on r²SCAN+rVV10": ["Aligned by the mean electrostatic potential, HSE06's valence-band top lies 0.25 eV below r²SCAN+rVV10's, and its conduction-band bottom 0.15 eV above r²SCAN+rVV10's, whose gap is 1.17 eV with the supercell's settings. Unless it is said below, a deep level stays put while those edges move, so its depth changes by that edge's shift.", "With r²SCAN+rVV10, VASP also relaxed the states that are stable or nearly so in a larger supercell, of 128 atoms whose images lie 18.4 Å apart, and corrected them likewise. That changed their energies by −0.01 eV at +1, +0.05 eV at 0 and −0.08 eV at −1. In that cell they and the perfect crystal were last relaxed with four k-points in place of one, which by itself changed their energies by up to 0.04 eV. The results include those changes, while the structures are the first cell's. Any other charge takes the change of the nearest one that was repeated. Counting from the valence-band top, the first cell alone gave (+1/−1) at 1.25 eV.", "The level (+1/−1) takes more than one electron at once (negative U), and there the charge 0 lies 0.35 eV higher by a hydrogen-like estimate.", "At a charge of +1, it has 2 Cd at 1.93 Å, where Te had 4 Cd at 2.82 Å (of which 2 Cd are now 4.22 Å away), and lies 1.0 Å off the site, and 2 Cd atoms have moved 0.7 Å away from the defect's site. At a charge of −1, it has 2 Cd at 1.88 Å, where Te had 4 Cd at 2.82 Å (of which 2 Cd are now 3.41 Å away), and lies 1.5 Å off the site, and one Cd atom has moved 1.1 Å towards the defect's site.", "H₂ is taken as no richer than at 1000 K and 1 bar, and all else is at 0 K.", "The size correction reaches 1.6 eV in the first supercell, so the energy at a charge of −3 is less sure.", "The chemical potentials rest on energies at 0 K in r²SCAN+rVV10, by our DFT code, of the elements, the host and any competing phases, each relaxed within its symmetry and searched for lower magnetic states in small cells. Those phases were picked from lists of known and predicted crystals by earlier calculations and learned potentials' estimates, so one may have been missed. Unmeasured cells that seem to be only the host with a little of the guest weren't counted."], "on HSE06": ["Our DFT code then relaxed the perfect cell and five of the defect's structures in HSE06, on the same lattice but without dispersion forces. The perfect cell's atoms hardly moved. The valence-band top is the perfect cell's highest level, moved by HSE06's step from its k-point to the true top, and the gap of 1.6 eV is HSE06's by our DFT code.", "At each structure's end our DFT code searched for a lower electronic state, with the net spin free. The atoms were held in that search, so it can miss a state that is lower only once they have moved. For the states that count it found none more than 0.03 eV lower.", "With r²SCAN+rVV10, VASP also relaxed the states that are stable or nearly so in a larger supercell, of 128 atoms whose images lie 18.4 Å apart, and corrected them likewise. That changed their energies by −0.01 eV at +1, +0.05 eV at 0 and −0.08 eV at −1. In that cell they and the perfect crystal were last relaxed with four k-points in place of one, which by itself changed their energies by up to 0.04 eV. HSE06 wasn't run in that cell, and its energies at those charges are given the same changes. Any other charge takes the change of the nearest one that was repeated.", "As the Fermi level rises through the gap, the defect's charge goes from +1 to −1. (+1/−1) lies 1.38 eV above the valence-band top and 0.19 eV below the conduction-band bottom. It takes more than one electron at once (negative U), and there the charge 0 lies 0.18 eV higher by a hydrogen-like estimate.", "Counting from the valence-band top, the study from r²SCAN+rVV10's energies, in the same gap, has (+1/−1) at 1.21 eV.", "At a charge of +1, it has 2 Cd at 1.98 Å, where Te had 4 Cd at 2.82 Å (of which 2 Cd are now 4.18 Å away), and lies 1.0 Å off the site. At a charge of −1, it has 2 Cd at 1.89 to 1.94 Å, where Te had 4 Cd at 2.82 Å (of which 2 Cd are now 3.44 Å away), and lies 1.5 Å off the site, and one Cd atom has moved 1.1 Å towards the defect's site.", "The defect's own relaxation in HSE06 gained 0.00 eV at +1, 0.01 eV at 0, 0.02 eV at −1, 0.02 eV at −2 and 0.02 eV at −3."], "on DD-RSH-CAM": ["Our DFT code then relaxed the perfect cell and five of the defect's structures in DD-RSH-CAM, on the same lattice but without dispersion forces. The perfect cell's atoms hardly moved. The valence-band top is the perfect cell's highest level, moved by DD-RSH-CAM's step from its k-point to the true top, and the gap of 2.0 eV is DD-RSH-CAM's by our DFT code. DD-RSH-CAM's share of exact exchange falls from 100% at short range to 13% at long range, which is the inverse of the crystal's electronic permittivity, and is half way between at 0.4 Å.", "At each structure's end our DFT code searched for a lower electronic state, with the net spin free. The atoms were held in that search, so it can miss a state that is lower only once they have moved. For the states that count it found none more than 0.03 eV lower.", "With r²SCAN+rVV10, VASP also relaxed the states that are stable or nearly so in a larger supercell, of 128 atoms whose images lie 18.4 Å apart, and corrected them likewise. That changed their energies by −0.01 eV at +1, +0.05 eV at 0 and −0.08 eV at −1. In that cell they and the perfect crystal were last relaxed with four k-points in place of one, which by itself changed their energies by up to 0.04 eV. DD-RSH-CAM wasn't run in that cell, and its energies at those charges are given the same changes. Any other charge takes the change of the nearest one that was repeated.", "As the Fermi level rises through the gap, the defect's charge goes from +1 to −1. (+1/−1) lies 1.54 eV above the valence-band top and 0.42 eV below the conduction-band bottom. It takes more than one electron at once (negative U), and there the charge 0 lies 0.41 eV higher by a hydrogen-like estimate.", "Counting from the valence-band top, the study from r²SCAN+rVV10's energies, in HSE06's gap of 1.6 eV, has (+1/−1) at 1.21 eV. That puts (+1/−1) 0.36 eV below HSE06's conduction-band bottom.", "At a charge of +1, it has 2 Cd at 1.98 Å, where Te had 4 Cd at 2.82 Å (of which 2 Cd are now 4.15 Å away), and lies 1.0 Å off the site. At a charge of −1, it has 2 Cd at 1.89 to 1.94 Å, where Te had 4 Cd at 2.82 Å (of which 2 Cd are now 3.42 Å away), and lies 1.5 Å off the site, and one Cd atom has moved 1.1 Å towards the defect's site.", "The defect's own relaxation in DD-RSH-CAM gained 0.01 eV at +1, 0.01 eV at 0, 0.02 eV at −1, 0.03 eV at −2 and 0.02 eV at −3."]}, "run_times": ["HSE06 single point, with a search for lower states, in our DFT code (54 atoms): 575 s on 8 vCPUs (AMD EPYC).", "HSE06 relaxation, with a search for lower states, in our DFT code, 6 runs (54 atoms): 402 to 5,338 s each on 8 vCPUs (AMD EPYC, Intel Xeon).", "HSE06 band edges of the host in our DFT code (2 atoms): 9 s on 16 vCPUs (Intel Xeon).", "DD-RSH-CAM single point, with a search for lower states, in our DFT code (54 atoms): 1,339 s on 8 vCPUs (Intel Xeon).", "DD-RSH-CAM relaxation, with a search for lower states, in our DFT code, 6 runs (54 atoms): 1,371 to 3,385 s each on 8 vCPUs (AMD EPYC, Intel Xeon).", "DD-RSH-CAM band edges of the host in our DFT code (2 atoms): 11 s on 16 vCPUs (AMD EPYC).", "HSE06 single point of a reference in our DFT code, 2 runs (2 to 3 atoms): 5 to 46 s each on 8 vCPUs (AMD EPYC).", "r²SCAN+rVV10 single point, with a search for lower states, in our DFT code, 3 runs (54 atoms): 90 to 203 s each on 8 vCPUs (AMD EPYC, Intel Xeon).", "r²SCAN+rVV10 single point of a reference in our DFT code, 2 runs (2 to 3 atoms): 4 to 7 s each on 8 vCPUs (AMD EPYC).", "G₀W₀ of the host in our DFT code (2 atoms): 10 s on 16 vCPUs (AMD EPYC).", "G₀W₀ of a doped supercell in our DFT code, 2 runs (54 atoms): 167 to 519 s each on 16 vCPUs (AMD EPYC)."]}